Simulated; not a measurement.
{"formula": "NaNd3GeS7", "space_group": "P6_3", "property": "relaxed structure and formation energy", "method": {"name": "r²SCAN", "program": "our DFT code", "known_error": "On compounds of trivalent lanthanides with 4f in the core in our tests, it missed measured volumes by 1.5% and five formation enthalpies by 0.1 eV per atom on average. Its competing phases and elements may have used any of our builds. Put on one zero, their energies agreed within 0.13 meV per atom in nine of ten, but about one magnetic run in fifty ended in another state."}, "notes": ["A learned potential took the relaxation's first steps, and DFT finished it. No distortion of lower symmetry was looked for, except any that an order of spins or orbitals brings, so the crystal may be unstable against one.", "The hull is built from a list of measured and predicted phases of these elements, in the same method. Most of those were relaxed by a learned potential and then loosely by DFT, which in a few left the potential's cell as it was.", "A label such as S1 counts that element's sites, in the structure's order.", "The formation energy is relative to bcc Na, double hcp Nd, diamond Ge and orthorhombic S₈.", "Our list of phases has no other structure of this formula, so none was compared.", "Nd is calculated as trivalent, with its 4f electrons held in the core, so their moment and levels are left out. Its PAW file is pslibrary's, regenerated with an added f projector that was set by agreement with VASP.", "Holding 4f in the core leaves false steps in formation energy from one lanthanide to the next. The energy above the hull mostly cancels these steps. A frozen 4f shell overstates the lanthanides' contraction. In our r²SCAN tests against measured cells, insulators' volumes were typically 2% too large with Pr or Nd and 1 to 2% too small with Dy to Tm, against 0.5% too large with Y, La or Lu.", "The gap in r²SCAN is usually too narrow, but the 4f levels that are left out, above all Pr's and Tb's, can really lie inside a wide gap, and make the real one narrower still."], "structure": {"cell": {"a": 10.282, "c": 5.846}, "sites": [["Na", "2a", 0, 0, 0], ["Nd", "6c", 0.127, 0.3603, 0.2702], ["Ge", "2b", "1/3", "2/3", 0.8542], ["S", "2b", "1/3", "2/3", 0.4806], ["S", "6c", 0.0915, 0.2576, 0.7482], ["S", "6c", 0.1075, 0.5874, 0.0082]], "relaxed_in": "r²SCAN", "before_relaxation": {"source": "a calculated one from the Materials Project", "space_group": "P6_3", "cell": {"a": 10.297, "c": 5.867}, "sites": [["Na", "2a", 0, 0, 0], ["Nd", "6c", 0.1302, 0.3609, 0.2717], ["Ge", "2b", "1/3", "2/3", 0.8545], ["S", "2b", "1/3", "2/3", 0.4781], ["S", "6c", 0.0943, 0.259, 0.7468], ["S", "6c", 0.1055, 0.5853, 0.0099]]}}, "values": {"formation_energy_eV_per_atom": -1.802, "energy_above_hull_meV_per_atom": 3, "band_gap_eV": 2.36, "gap_is_direct": false, "least_direct_gap_eV": 2.55, "density_g_per_cm3": 4.67, "volume_Å3_per_atom": 22.3, "magnetic_order_without_4f_moments": "none", "dimensions_of_bonding": 3, "is_polar": true, "nearest_neighbours_Å": {"Ge–S": 2.18, "Na–S": 2.74, "Nd–S": 2.88}, "neighbours": {"Na": "6 S (3 at 2.74 and 3 at 2.75 Å) [NaS₆ octahedron, angles 86 to 95°]", "Nd": "8 S at 2.88 to 3.19 Å", "Ge": "4 S (1 at 2.18 and 3 at 2.23 Å) [GeS₄ tetrahedron, angles 105 to 114°]", "S1": "1 Ge at 2.18 Å and 3 Nd at 3.04 Å", "S2": "2 Na at 2.74 and 2.75 Å and 4 Nd at 2.90 to 3.19 Å", "S3": "1 Ge at 2.23 Å and 3 Nd (1 at 2.88, 1 at 2.97 and 1 at 3.05 Å)"}, "shortest_distances_of_other_pairs_Å": {"Na–Na": 2.92, "Na–Nd": 3.52, "Nd–Ge": 3.7}, "lowest_mixture_of_other_formulas": [{"formula": "Nd12Ge5S28", "space_group": "P1", "share_of_atoms": 0.682, "formation_energy_eV_per_atom": -1.749, "structure_is_by_analogy": true}, {"formula": "NaNdS2", "space_group": "R-3m", "share_of_atoms": 0.273, "formation_energy_eV_per_atom": -2.081, "structure_is_from": "the Materials Project"}, {"formula": "Na2GeS3", "space_group": "P2_1/c", "share_of_atoms": 0.045, "formation_energy_eV_per_atom": -1.001, "structure_is_from": "the Materials Project"}], "energy_above_that_mixture_meV_per_atom": 3}, "measured": ["Measured: density 4.905 g/cm³ (hexagonal, single crystal, calculated from X-ray cell)."], "notes_on_the_results": {"notes": ["Through its 6 S, Na shares faces with 2 Na and 6 Nd, and corners with 6 Nd. Through its 8 S, Nd shares faces with 2 Na and 2 Nd, edges with 4 Nd and 1 Ge, and corners with 2 Na, 6 Nd and 2 Ge. Through its 4 S, Ge shares edges with 3 Nd, and corners with 6 Nd.", "The relaxed crystal is itself among the listed phases, one from the Materials Project, and the Materials Project or the COD lists a sample in its space group.", "No moments survive from a start with parallel spins.", "The band gap is indirect, from a point near k = (0, 0, 0.05) to K. The least direct gap lies at a point near k = (0.33, 0.17, 0). Here k is in the reciprocal axes of the conventional cell."]}, "run_times": {"relaxation_and_ground_state": ["The learned potential PET-OMat, first guess at the structure, which DFT may not use (24 atoms): 7 s on 4 vCPUs (Intel Xeon).", "Our DFT code, r²SCAN single point (24 atoms, 36 k-points, spin-polarised): 97 s on 4 vCPUs (Intel Xeon Platinum 8124M).", "Our DFT code, r²SCAN single point (24 atoms, 112 k-points): 16 s on 16 vCPUs (AMD EPYC).", "Our DFT code, r²SCAN relaxation (24 atoms, 36 k-points, 7 steps): 81 s on 4 vCPUs (Intel Xeon Platinum 8259CL).", "Our DFT code, r²SCAN single point with band energies, 3 runs (24 atoms, 36 k-points): from 16 s (bands at 14 k-points) to 28 s (bands at 36 k-points) on 16 vCPUs (AMD EPYC), summing to 62 s.", "Together these used 33 vCPU-minutes."]}}